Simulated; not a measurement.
{"material": "amorphous SiO₂/largely crystalline HfO₂ with an oxide layer of 75% Ba and 25% Ge", "family": "dipole layers between amorphous silica and largely crystalline hafnia", "design": {"dopant": "Ba", "codopant": "Ge", "share": 25}, "added_cations_1e14_per_cm2": {"Ba": 5.44, "Ge": 1.81}, "method": "Learned potentials made this structure. NEP89 quenched the two films, and PET-MAD relaxed them, and then, with every mass set to 25 u, melted the middle of the stack at 5000 K, held it at 3200 K for 4.5 ps, cooled it to 1400 K in 9 ps and then to 100 K, and relaxed it. r²SCAN at 500 eV (PAW, Γ point, dipole correction) then relaxed it for up to 12 steps, towards 0.12 eV/Å. Atoms tagged 0 stayed where the potentials put them, and those tagged 2 moved as one body. The undoped stacks' and crystalline oxides' values were calculated beforehand in the DFT code, with the same PAW files. A threshold shift is the vacuum step of a blank, which is the same stack with a layer of HfO₂, less this stack's.", "check_against_measurements": "This method missed its check: for six elements, differences between mean shifts were 0.32 V off, where 0.25 was allowed and predicting no change gives 0.44. That supports a large change's direction, and not its size. The other quantities are unchecked. No measured shift was compared for Ba. No measured shift was compared for Ge.", "limits": "There is no silicon channel, gate metal or fixed charge, and the layer was put at the interface by hand. The potentials have no explicit long-range electrostatics. PET-MAD's energies favour large dipoles more than r²SCAN's do, so it probably exaggerates differences between layers. The slab's free faces can set its gap. The melt's height is fixed by an assumed volume for each oxide, which the added thickness mostly repeats.", "note": "This is one small glass. Its step scatters from glass to glass by 0.6 to 1.2 V, depending on the layer, so only the mean of many is a prediction. A state's shares are as the DFT code divides it among the atoms, and another division would give other shares.", "zero_of_the_shifts": "The blank only adds HfO₂ to HfO₂, which should shift nothing, yet its vacuum step lies 0.26 ± 0.05 V from that of the stack with no layer, for an unknown cause. So the zero of these shifts is unsure by about that much, and those from the blank were mostly more negative than the measured ones.", "threshold_shift_of_all_cells_V": {"mean": -1.152, "standard_error": 0.093, "cells": 126, "mean_from_the_stack_with_no_layer": -0.889}, "r2SCAN": {"vacuum_step_hafnia_less_silica_eV": 1.313, "slab_gap_eV": 2.416, "highest_filled_state_shares": {"Si": 0.0, "O": 0.95, "Hf": 0.05, "Ba": 0.0, "Ge": 0.0}, "lowest_empty_state_shares": {"Si": 0.23, "O": 0.64, "Hf": 0.02, "Ba": 0.1, "Ge": 0.01}, "threshold_shift_V": -3.288, "largest_force_left_eV_per_angstrom": 0.478, "dopants": {"Ba": {"effective_coordination_number": 4.72, "oxygen_bond_angstrom": 2.633, "share_of_its_oxygens_on_Si": 0.46, "share_of_its_oxygens_on_Hf": 0.54}, "Ge": {"effective_coordination_number": 4.22, "oxygen_bond_angstrom": 1.786, "share_of_its_oxygens_on_Si": 0.11, "share_of_its_oxygens_on_Hf": 0.78}}, "Si_O_Si_bridges": 45, "oxygens_on_one_Si": 6, "O_O_bonds": 0}, "structure_from_the_learned_potentials": {"cell_angstrom": [10.5, 10.5, 30.0], "elements": "Si Si O O O Si O Si Si O O Si O O Si O O O O O O Si O O Si Si Si Si O O O Si O O O O Si O Si O O O O O Si O O O Si O O Si O Si O O Si O O O Si O Si O O O O O Si O Si O O O O Hf O Hf O Hf O O Hf O Hf Hf O O Hf O O O Hf O Hf O Hf O O O Hf O Hf O Hf Hf O Hf O O O O O O O O O O O O Hf O O O O Hf Hf O O Hf O O O Hf Hf Hf O Hf O O Hf O O O Ba Ge Ba O Ba O O Ba O O O O Ba Ge Ba O O O", "tags": "011011000100011110110110101111011001110111111100100100111010000011000100212111112222122221121212211111221112212111212121221212121222212221112211111111111111111111", "positions_angstrom": [[5.265, 9.789, 6.424], [7.564, 5.744, 9.442], [1.829, 6.132, 13.751], [4.364, 3.748, 6.828], [8.613, 5.234, 10.541], [1.884, 5.378, 12.365], [2.082, 4.79, 7.479], [4.171, 7.804, 8.437], [0.012, 1.104, 7.15], [4.535, 10.204, 11.997], [4.382, 6.175, 8.156], [0.307, 8.926, 6.159], [2.952, 1.602, 7.634], [9.978, 1.592, 13.528], [10.207, 8.585, 11.271], [7.799, 3.383, 13.333], [7.223, 5.932, 12.756], [5.263, 8.869, 7.801], [9.791, 3.128, 11.495], [10.08, 10.084, 11.87], [6.665, 4.502, 8.949], [5.024, 8.922, 12.882], [1.776, 2.925, 9.379], [0.81, 10.486, 6.262], [0.356, 0.272, 13.17], [8.231, 9.89, 6.396], [2.892, 7.654, 11.233], [7.418, 7.218, 11.851], [2.602, 3.931, 12.468], [1.935, 0.518, 12.706], [0.596, 0.721, 8.649], [6.698, 4.582, 13.592], [10.142, 4.166, 14.083], [3.448, 6.298, 5.788], [4.139, 8.991, 5.498], [9.029, 7.689, 12.063], [3.243, 0.705, 11.757], [6.903, 2.549, 10.788], [2.056, 1.378, 8.967], [3.76, 7.95, 12.59], [9.457, 8.576, 9.851], [1.301, 8.213, 11.274], [6.882, 6.964, 10.32], [5.214, 4.136, 13.09], [10.018, 4.463, 10.593], [4.082, 2.02, 12.042], [1.498, 8.148, 5.368], [10.365, 4.466, 8.955], [9.416, 3.114, 13.131], [6.758, 9.815, 5.737], [2.825, 8.132, 7.578], [5.93, 3.388, 9.883], [8.307, 6.558, 8.248], [2.994, 7.885, 5.971], [3.803, 8.159, 9.974], [2.783, 0.592, 10.186], [4.131, 3.618, 12.04], [8.932, 0.849, 6.787], [2.806, 6.073, 11.186], [9.318, 9.075, 5.47], [3.603, 5.219, 7.048], [0.397, 2.699, 7.04], [4.455, 2.186, 7.435], [5.073, 0.924, 6.598], [4.655, 4.111, 10.588], [0.464, 5.376, 11.532], [5.297, 2.321, 8.834], [10.45, 8.149, 7.577], [1.056, 3.74, 8.149], [6.493, 8.525, 12.234], [9.045, 8.014, 8.407], [8.076, 9.159, 7.829], [2.082, 5.656, 24.572], [1.962, 8.886, 17.136], [9.077, 5.656, 24.569], [7.306, 5.879, 20.516], [3.861, 7.278, 18.81], [3.813, 5.909, 20.474], [8.996, 7.07, 20.761], [7.175, 0.598, 20.604], [9.07, 2.846, 24.628], [2.076, 0.405, 24.578], [0.328, 1.697, 24.206], [0.332, 0.444, 22.623], [9.444, 3.457, 19.26], [9.084, 9.535, 23.109], [9.082, 0.407, 24.58], [0.327, 3.17, 22.82], [3.829, 6.945, 24.205], [5.283, 9.105, 14.45], [1.642, 1.14, 16.165], [5.579, 8.095, 24.632], [5.402, 3.485, 18.949], [5.575, 0.405, 24.565], [2.284, 8.552, 19.241], [7.337, 0.438, 22.622], [2.08, 4.283, 23.101], [9.242, 4.482, 21.015], [1.907, 4.564, 20.94], [5.596, 9.712, 20.929], [7.944, 1.153, 17.522], [5.475, 4.548, 20.87], [9.074, 4.281, 23.103], [7.315, 5.692, 22.622], [0.266, 6.117, 20.475], [3.828, 0.696, 20.488], [9.056, 2.824, 17.212], [5.572, 4.285, 23.105], [2.082, 2.848, 24.629], [7.156, 9.995, 18.822], [2.079, 8.098, 24.63], [2.333, 9.718, 20.841], [8.462, 1.686, 19.517], [5.594, 7.042, 20.612], [7.334, 8.416, 22.82], [5.626, 1.831, 20.492], [5.574, 5.653, 24.583], [8.83, 9.76, 20.938], [3.817, 0.436, 22.617], [7.416, 7.365, 18.87], [5.58, 9.527, 23.101], [5.572, 2.846, 24.629], [5.602, 8.463, 16.973], [3.83, 8.412, 22.812], [7.473, 4.33, 19.205], [3.824, 1.696, 24.198], [0.634, 10.05, 16.386], [3.826, 3.16, 22.804], [2.394, 1.968, 20.996], [7.328, 6.945, 24.206], [0.332, 8.416, 22.81], [0.334, 5.693, 22.618], [7.322, 3.166, 22.81], [8.954, 8.682, 19.335], [0.332, 6.949, 24.2], [2.081, 9.534, 23.103], [3.833, 5.689, 22.621], [5.588, 8.486, 19.137], [5.484, 4.958, 17.649], [3.429, 4.484, 19.047], [7.325, 1.699, 24.201], [9.084, 8.095, 24.632], [6.22, 2.095, 17.684], [3.999, 9.863, 18.868], [9.967, 6.754, 14.315], [2.323, 3.166, 19.745], [7.835, 5.494, 16.969], [7.122, 0.168, 15.898], [0.892, 3.446, 16.301], [0.304, 7.983, 19.154], [6.449, 5.113, 15.041], [7.114, 0.272, 10.417], [0.846, 2.834, 18.853], [2.116, 7.036, 20.634], [7.964, 7.905, 15.352], [10.261, 5.267, 18.702], [4.202, 6.36, 16.183], [6.704, 8.994, 15.706], [4.224, 0.631, 16.694], [3.645, 2.098, 18.796], [9.553, 10.105, 17.618], [0.307, 9.695, 14.379]]}, "structure_after_r2SCAN": {"cell_angstrom": [10.5, 10.5, 30.0], "elements": "Si Si O O O Si O Si Si O O Si O O Si O O O O O O Si O O Si Si Si Si O O O Si O O O O Si O Si O O O O O Si O O O Si O O Si O Si O O Si O O O Si O Si O O O O O Si O Si O O O O Hf O Hf O Hf O O Hf O Hf Hf O O Hf O O O Hf O Hf O Hf O O O Hf O Hf O Hf Hf O Hf O O O O O O O O O O O O Hf O O O O Hf Hf O O Hf O O O Hf Hf Hf O Hf O O Hf O O O Ba Ge Ba O Ba O O Ba O O O O Ba Ge Ba O O O", "tags": "011011000100011110110110101111011001110111111100100100111010000011000100212111112222122221121212211111221112212111212121221212121222212221112211111111111111111111", "positions_angstrom": [[5.265, 9.789, 6.424], [7.565, 5.741, 9.443], [1.829, 6.161, 13.74], [4.364, 3.748, 6.828], [8.621, 5.233, 10.541], [1.887, 5.392, 12.365], [2.082, 4.79, 7.479], [4.171, 7.804, 8.437], [0.012, 1.104, 7.15], [4.474, 10.185, 12.07], [4.382, 6.175, 8.156], [0.307, 8.926, 6.159], [2.952, 1.602, 7.634], [9.923, 1.604, 13.549], [10.171, 8.616, 11.293], [7.868, 3.353, 13.43], [7.308, 5.913, 12.807], [5.263, 8.869, 7.801], [9.819, 3.167, 11.554], [10.026, 10.119, 11.904], [6.665, 4.502, 8.949], [4.954, 8.865, 12.904], [1.773, 2.926, 9.376], [0.81, 10.486, 6.262], [0.356, 0.296, 13.168], [8.231, 9.89, 6.396], [2.848, 7.663, 11.224], [7.419, 7.211, 11.88], [2.637, 3.956, 12.483], [1.898, 0.605, 12.691], [0.596, 0.721, 8.649], [6.728, 4.603, 13.63], [10.24, 4.221, 14.136], [3.448, 6.298, 5.788], [4.139, 8.991, 5.498], [9.003, 7.731, 12.121], [3.245, 0.734, 11.776], [6.83, 2.636, 10.902], [2.056, 1.378, 8.967], [3.695, 7.919, 12.609], [9.516, 8.462, 9.857], [1.281, 8.259, 11.337], [6.869, 6.914, 10.368], [5.293, 4.126, 13.036], [10.026, 4.476, 10.59], [4.131, 2.014, 12.142], [1.498, 8.148, 5.368], [10.365, 4.466, 8.955], [9.519, 3.19, 13.188], [6.758, 9.815, 5.737], [2.825, 8.132, 7.578], [5.925, 3.368, 9.869], [8.307, 6.558, 8.248], [2.994, 7.885, 5.971], [3.766, 8.162, 9.971], [2.794, 0.639, 10.213], [4.156, 3.627, 12.028], [8.932, 0.849, 6.787], [2.786, 6.082, 11.168], [9.318, 9.075, 5.47], [3.603, 5.219, 7.048], [0.397, 2.699, 7.04], [4.455, 2.186, 7.435], [5.073, 0.924, 6.598], [4.606, 4.072, 10.552], [0.466, 5.388, 11.535], [5.297, 2.321, 8.834], [10.45, 8.149, 7.577], [1.056, 3.74, 8.149], [6.427, 8.451, 12.302], [9.045, 8.014, 8.407], [8.076, 9.159, 7.829], [2.089, 5.717, 24.588], [1.96, 9.042, 17.159], [9.085, 5.717, 24.584], [7.296, 5.943, 20.532], [3.86, 7.349, 18.827], [3.816, 5.97, 20.501], [8.998, 7.12, 20.747], [7.188, 0.639, 20.62], [9.078, 2.907, 24.644], [2.084, 0.466, 24.594], [0.336, 1.758, 24.222], [0.34, 0.505, 22.638], [9.426, 3.495, 19.299], [9.092, 9.596, 23.124], [9.09, 0.468, 24.596], [0.335, 3.231, 22.836], [3.837, 7.007, 24.22], [5.257, 9.193, 14.443], [1.612, 1.256, 16.077], [5.586, 8.156, 24.647], [5.391, 3.525, 18.963], [5.582, 0.466, 24.58], [2.277, 8.62, 19.278], [7.345, 0.499, 22.638], [2.088, 4.344, 23.117], [9.267, 4.535, 21.015], [1.897, 4.622, 20.942], [5.616, 9.773, 20.935], [7.939, 1.217, 17.513], [5.474, 4.605, 20.863], [9.082, 4.342, 23.118], [7.323, 5.753, 22.638], [0.273, 6.17, 20.493], [3.837, 0.756, 20.522], [9.063, 2.877, 17.213], [5.58, 4.346, 23.121], [2.089, 2.909, 24.645], [7.162, 10.055, 18.799], [2.087, 8.159, 24.646], [2.339, 9.79, 20.85], [8.449, 1.732, 19.494], [5.593, 7.104, 20.633], [7.341, 8.477, 22.835], [5.647, 1.885, 20.459], [5.582, 5.714, 24.599], [8.832, 9.811, 20.927], [3.825, 0.497, 22.633], [7.404, 7.415, 18.868], [5.588, 9.588, 23.117], [5.58, 2.907, 24.645], [5.59, 8.562, 16.976], [3.838, 8.473, 22.827], [7.479, 4.38, 19.225], [3.832, 1.757, 24.214], [0.628, 10.165, 16.381], [3.834, 3.221, 22.82], [2.425, 2.04, 21.035], [7.336, 7.006, 24.222], [0.34, 8.477, 22.825], [0.341, 5.754, 22.633], [7.33, 3.227, 22.826], [8.954, 8.723, 19.339], [0.34, 7.01, 24.216], [2.089, 9.595, 23.119], [3.841, 5.75, 22.636], [5.595, 8.554, 19.17], [5.503, 5.032, 17.683], [3.422, 4.547, 19.058], [7.332, 1.76, 24.216], [9.092, 8.157, 24.648], [6.211, 2.143, 17.649], [4.009, 9.923, 18.893], [10.002, 6.861, 14.384], [2.324, 3.22, 19.776], [7.844, 5.538, 16.993], [7.177, 0.233, 15.763], [0.952, 3.586, 16.479], [0.309, 8.026, 19.131], [6.417, 5.062, 15.078], [7.112, 0.886, 12.489], [0.832, 2.851, 18.917], [2.116, 7.099, 20.651], [7.911, 7.937, 15.313], [10.272, 5.297, 18.678], [4.138, 6.417, 16.334], [6.683, 9.056, 15.704], [4.169, 0.664, 16.742], [3.636, 2.153, 18.801], [9.542, 10.165, 17.59], [0.324, 9.717, 14.374]]}, "run_times": ["melt and quench of 2 cells with the learned potential PET-MAD, 64 runs (162 atoms): 2,371 to 5,927 s each on 4 vCPUs (AMD EPYC, Intel Xeon).", "r²SCAN relaxation, 126 runs (162 atoms): 121 to 983 s each on 16 vCPUs (AMD EPYC, Intel Xeon).", "HSE06 single point, 4 runs (162 atoms): 377 to 1,024 s each on 16 vCPUs (AMD EPYC, Intel Xeon).", "r²SCAN relaxation (162 atoms): 635 s on 16 vCPUs (AMD EPYC)."]}